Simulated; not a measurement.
{"formula": "C14H12InN5O8", "space_group": "Aea2", "property": "vacancy", "of": {"defect": "N vacancy", "site": ["N", "8b", 0.1795, 0.0395, 0.1931], "charge": 0}, "method": {"name": "r²SCAN+rVV10 supercell, relaxed in a fixed cell", "program": "dft", "known_error": "In 25 pure metals the vacancy's energy was 0.3 eV from the measured one on average and up to 1.1 eV off, and five vacancies other than O's in compounds with a gap were 0.2 to 1.1 eV too low; no alloy or metallic compound was checked, and of magnetic compounds only two oxides, whose O vacancies were 0.3 and 0.9 eV too high."}, "notes": ["It is in a supercell of 80 atoms that repeats every 8.8 Å.", "Only the neutral defect was calculated, though in a crystal with a gap a charged one may cost less.", "An element's sites are numbered in the order in which the structure lists them.", "The remaining notes are on the crystal's structure and ground state.", "The gap in r²SCAN+rVV10 is typically 20 to 30% too narrow, by our tests."], "caution": "Some of these results are doubtful; see the notes after them.", "structure": {"cell": {"a": 10.732, "b": 12.05, "c": 12.915}, "sites": [["In", "4a", 0, 0, -0.0035], ["C", "8b", 0.0238, 0.1717, 0.1739], ["C", "8b", 0.0513, 0.2217, 0.2681], ["C", "8b", 0.0792, 0.2881, 0.603], ["C", "8b", 0.097, 0.4433, 0.0382], ["C", "8b", 0.15, 0.1788, 0.3237], ["C", "8b", 0.1781, 0.0352, 0.8361], ["C", "8b", 0.2121, 0.0873, 0.2821], ["O", "8b", 0.1057, 0.3489, 0.525], ["O", "8b", 0.1294, 0.1987, 0.6243], ["O", "8b", 0.1275, 0.4515, 0.3015], ["O", "8b", 0.145, 0.0864, 0.9191], ["N", "4a", 0, 0, 0.6007], ["N", "8b", 0.0875, 0.0837, 0.1406], ["N", "8b", 0.1795, 0.0395, 0.1931], ["H", "8b", -0.0019, 0.2918, 0.2956], ["H", "8b", 0.0432, 0.0579, 0.6466], ["H", "8b", 0.0516, 0.3871, 0.984], ["H", "8b", 0.1506, 0.0064, 0.4977], ["H", "8b", 0.1586, 0.3984, 0.0902], ["H", "8b", 0.1784, 0.2142, 0.3972]], "relaxed_in": "r²SCAN+rVV10", "starting_structure": "a measured one from the Crystallography Open Database"}, "values": {"formation_energy_with_its_atom_put_in_its_element_eV": 0.86, "the_same_with_no_atom_moved_eV": 3.59, "element_as": "N₂ molecules", "change_of_net_moment_muB": 1.0}, "ground_state": {"method": "r²SCAN+rVV10", "program": "dft", "energy_above_hull_meV_per_atom": 241, "magnetic_order": "none"}, "notes_on_the_results": {"notes": ["Of the sites that DFT relaxed, the cheapest is N3.", "Relaxing moves the nearest atoms: 1 N by 0.30 Å inwards; 1 C by 0.15 Å inwards. The distances that shorten by 0.4 Å or more, to under 3.6 Å, are 1 C–N from 2.26 to 1.38 Å, 1 C–C from 2.66 to 2.15 Å, 1 C–N from 3.61 to 2.58 Å, 1 N–O from 4.03 to 2.97 Å, 1 C–C from 4.17 to 3.60 Å, 1 C–O from 4.51 to 3.49 Å and 16 more, which may include new bonds. Further out, 1 C, 2 O and 2 H move by 0.6 to 1.1 Å.", "The crystal's gap in r²SCAN+rVV10 is 3.08 eV, and the vacancy leaves 1.0 empty states in it, about 1.4 eV above the valence band.", "A learned potential (PET-OMat) gave DFT its first guesses, and found no other low minimum by pushing the atoms around this vacancy. From the undistorted crystal, DFT reached the same energy. Also relaxed: N2, at the same energy (its largest move is O's 1.05 Å and its shortest new contact is C–N at 1.34 Å). A further site was relaxed only with that potential, which puts N1 higher, though it can misrank them.", "The crystal lies above a mixture that has elemental N, so N's chemical potential in it may be above the element's, which would raise the energy by as much.", "The remaining notes are on the crystal's structure and ground state.", "The crystal's relaxation moved far from the starting structure.", "Its cell's a ends 17% shorter than in the measured structure from which it began. The calculation leaves out thermal and zero-point expansion."]}, "run_times": {"this_property": ["The learned potential PET-OMat, relaxations of a supercell with a vacancy (79 atoms, 3 defect positions): 5.3 min on 16 vCPUs (AMD EPYC).", "r²SCAN+rVV10 relaxation in a fixed cell, 9 runs (8 k-points): from 37 s (79 atoms, 12 steps) to 55 s (79 atoms, 15 steps) on 16 vCPUs (AMD EPYC), summing to 6.6 min.", "r²SCAN+rVV10 single point, 15 runs: from 16 s (80 atoms, 8 k-points) to 53 s (79 atoms, 3×3×3 k-mesh, spin-polarised) on 16 vCPUs (AMD EPYC), summing to 5.9 min.", "Together these used 4.7 vCPU-hours.", "Its runs, timed or not, include those on the perfect crystal, but not any shared ones behind its element's energy."]}}